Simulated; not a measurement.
{"formula": "CuGaTe2", "space_group": "I-42d", "property": "the gap and the moments in a hybrid functional", "method": {"name": "a hybrid functional, starting from the crystal as relaxed in r²SCAN+rVV10", "program": "dft", "settings": {"hybrid": "r2SCANh"}, "run_in": "r²SCANh", "as_run": ["The DFT code calculated the crystal as relaxed in r²SCAN+rVV10, with no atom moved, in r²SCANh, which has 10% exact exchange at every range, with the rest of exchange and correlation from r²SCAN."], "in_general": "Bands and any moments are made self-consistent in the hybrid from the ground state's magnetic order, with atoms held and without spin–orbit coupling. The less a crystal screens, the more exact exchange it needs. In our tests against 125 nonmagnetic solids' measured gaps, HSE06 was mostly nearer where PBE0 gave under 5 eV, which averaged 0.5 too wide. PBE0 was nearer above. Beyond 6.5 eV both fell short. The DFT code gives the levels and the moments, and our own scripts find the band edges among them.", "caveats": ["Spin–orbit coupling, which is left out, may narrow this gap. In our tests on 257 tellurides, pooled over methods from PBE and r²SCAN to hybrids and G₀W₀, it took 0.2 eV off the gap in the median, and up to 0.6."]}, "notes": ["The DFT code calculated the crystal as relaxed in r²SCAN+rVV10, with no atom moved, in r²SCANh, which has 10% exact exchange at every range, with the rest of exchange and correlation from r²SCAN."], "structure": {"cell": {"a": 6.002, "c": 11.954}, "sites": [["Cu", "4a", 0, 0, 0], ["Ga", "4b", 0, 0, 0.5], ["Te", "8d", 0.2382, 0.25, 0.125]], "relaxed_in": "r²SCAN+rVV10", "starting_structure": "a calculated one from the Materials Project"}, "values": {"band_gap_by_r²SCANh_in_eV": 1.36}, "notes_on_the_results": {"notes": ["Band gap (r²SCANh): 1.36 eV, direct, at Γ. Spin–orbit coupling, which is left out, may narrow this gap. In our tests on 257 tellurides, pooled over methods from PBE and r²SCAN to hybrids and G₀W₀, it took 0.2 eV off the gap in the median, and up to 0.6. r²SCAN+rVV10's own gap is 0.78 eV, and direct."]}, "run_times": {"this_calculation": ["r²SCANh single point (8 atoms, 75 k-points): 61 s on 16 vCPUs (AMD EPYC).", "r²SCANh single point with band energies (8 atoms, 75 k-points, bands at 3 k-points): 1.7 min on 16 vCPUs (AMD EPYC).", "Together these used 43 vCPU-minutes."]}}